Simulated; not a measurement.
{"formula": "Ba2CuMn2F14", "space_group": "C2/c", "property": "magnetic ground state among collinear orders", "method": {"name": "r²SCAN+U (U = 1.7 eV on Mn)", "program": "dft", "known_error": "On oxides and halides with a U in our tests, it told rightly whether a magnet has a net moment or is an antiferromagnet in 158 of 184, missed measured ordered moments by 0.3 μB on average, and gave an order to 10 of 11 that really have none. Its competing phases and elements may have used any of our builds. Put on one zero, their energies agreed within 0.13 meV per atom in nine of ten, but about one magnetic run in fifty ended in another state."}, "notes": ["The moments are spins alone, and a site's is that within a sphere whose radius is about 0.4 of its atom's shortest bond.", "A label such as F1 counts that element's sites, in the structure's order."], "caution": "Some of these results are doubtful; see the notes after them.", "structure": {"cell": {"a": 13.989, "b": 5.179, "c": 14.956, "beta": 89.29}, "sites": [["Ba", "8f", 0.1701, 0.4441, 0.1267], ["Cu", "4a", 0, 0, 0], ["Mn", "8f", 0.1304, 0.4905, 0.3783], ["F", "8f", 0.0125, 0.4429, 0.8428], ["F", "8f", 0.0609, 0.0482, 0.1055], ["F", "8f", 0.0836, 0.3182, 0.4774], ["F", "8f", 0.1409, 0.2103, 0.31], ["F", "8f", 0.1326, 0.2186, 0.9486], ["F", "8f", 0.1835, 0.3222, 0.7879], ["F", "8f", 0.2502, 0.43, 0.4205]], "relaxed_in": "r²SCAN+U (U = 1.7 eV on Mn)", "starting_structure": "a calculated one from the Materials Project"}, "values": {"magnetic_order": "ferrimagnetic", "kind_of_order_is_decided_in_this_method": false, "net_moment_μB_per_formula_unit": 5.0, "magnetisation_T": 0.22, "site_moments_μB": {"Cu": -0.75, "Mn": 2.46, "F1": 0.04, "F2": -0.06, "F4": 0.03}, "list_of_orders": [{"order": "the ground state's order (spins opposed in all of the Cu–Mn pairs at 3.61 Å, none of the Mn–Mn pairs at 5.33 Å and all of the Cu–Mn pairs at 5.50 Å)", "energy_meV_per_magnetic_atom": -1.3}, {"order": "spins opposed in all of the Cu–Mn pairs at 3.61 Å, all of the Mn–Mn pairs at 5.33 Å and none of the Cu–Mn pairs at 5.50 Å", "energy_meV_per_magnetic_atom": -1.2}, {"order": "spins opposed in all of the Cu–Mn pairs at 3.61 Å, all of the Mn–Mn pairs at 5.33 Å and all of the Cu–Mn pairs at 5.50 Å", "energy_meV_per_magnetic_atom": -1.2}, {"order": "parallel spins", "energy_meV_per_magnetic_atom": 0}]}, "ground_state": {"method": "r²SCAN+U", "program": "dft", "energy_above_hull_meV_per_atom": 57}, "notes_on_the_results": {"notes": ["By their coarse meshes of k-points, the list's energies can be several meV off.", "The magnetic order is undecided, since the lowest states are too close to rank with confidence. One of them has opposed spins and no net moment, and the values are for another. Spins are opposed in all of the Cu–Mn pairs at 3.61 Å and in all at 3.68 Å.", "This is the lowest state found from 18 collinear starts. The list's distances and energies, per Cu or Mn atom, are from rougher runs with fewer k-points, on the structure relaxed from parallel spins. With the two compared states relaxed and with the full k-points, this state lies 1.8 meV per Cu or Mn atom below parallel spins. In the rougher runs, an opposed order at −1.3 meV per Cu or Mn atom has a gap in r²SCAN+U that is 0.29 eV narrower than parallel spins'. The list leaves out further states, from −1.1 up.", "The crystal has moments on Cu, which has no U, and in our tests on such compounds the gap in r²SCAN+U was typically a third of HSE06's."]}}